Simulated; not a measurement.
{"formula": "Fe2OCl2", "space_group": "Fddd", "property": "band gap", "method": {"name": "HSE06, without phonons or spin–orbit coupling", "program": "dft", "known_error": "In our tests on 44 magnetic insulators of 3d metals, HSE06 missed the measured gap, mostly an edge of absorption, by 0.7 eV on average, and was usually too wide."}, "notes": ["Excitations within a partly filled d shell can absorb light far below this gap.", "Coordinates of k are in the reciprocal axes of the conventional cell.", "The remaining notes are on the crystal's structure and ground state.", "r²SCAN+U can choose the wrong magnetic order, or give one to a crystal that really has none."], "caution": "The crystal's structure or ground state is in some doubt; see the notes after the results.", "structure": {"origin_choice": 2, "cell": {"a": 6.21, "b": 10.069, "c": 10.875}, "sites": [["Fe", "16c", 0, 0, 0], ["O", "8a", 0.125, 0.125, 0.125], ["Cl", "16f", 0.125, 0.4448, 0.125]], "relaxed_in": "r²SCAN+U (U = 2.5 eV on Fe)", "starting_structure": "a calculated one from the Alexandria database"}, "values": {"band_gap_eV": 3.52, "gap_type": "direct", "valence_top_at": "zone-boundary point k = (0, 1, 0)", "conduction_bottom_at": "zone-boundary point k = (0, 1, 0)", "least_direct_gap_eV": 3.52, "sizes_of_the_largest_moments_within_atomic_spheres_μB": {"Fe": 3.36}}, "ground_state": {"method": "r²SCAN+U", "program": "dft", "energy_above_hull_meV_per_atom": 15, "band_gap_eV": 3.0, "magnetic_order": "antiferromagnetic"}, "notes_on_the_results": {"notes": ["The valence bands are as high at a point near k = (0, 0.71, 0), to within 0.01 eV.", "The remaining notes are on the crystal's structure and ground state.", "The lowest calculated mixture of competing phases rests on the fitted energy of Fe, with which that metal's compounds are usually off by 0.1 eV for each of its atoms, and seldom by over 0.3. Alloys and other metal-rich compounds of Fe are left out in r²SCAN+U, and one of them might lower the mixture."]}, "run_times": {"this_property": ["HSE06 single point with band energies (10 atoms, 32 k-points, bands at 1 k-point, spin-polarised): 35 s on 16 vCPUs (Intel Xeon)."]}}